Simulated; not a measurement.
{"film": "amorphous In–Ga–Zn oxide (In:Ga:Zn = 3:2:1)", "defect": "an oxygen vacancy", "method": "Plane-wave PAW DFT in VASP 6.6.1, with the potentials In_d, Ga_d_GW, Zn, O and H, at 450 eV, in a periodic amorphous cell of about 72 metal atoms, made self-consistent at the one k-point (¼, ¼, ¼). Each run begins with a rough one in PBEsol, which in a charged cell gives a BRMIX warning, as it starts from neutral atoms. Every run is a single point at a structure that r²SCAN relaxed in our DFT code, in a cell that a learned potential had quenched. A defect's structure is a minimum from a search about one site. It needn't be the lowest there, nor its charge the stable one. The cell has one defect for about 100 O, and a uniform background cancels any charge. Its O are matched to the perfect film's by the least movement, which also names any vacant site, and a distance from the defect is from the nearest of that site and its H. The O K edge is the absorption of X-rays by one O's 1s electron, in the dipole approximation, as the mean of three polarisations. The cell is made self-consistent, without spin, with a whole 1s electron or half of one taken from that O and from the cell, in the meta-GGA r²SCAN or LAK. With that density held, the empty levels are found at four special k-points. A line's energy is its level, plus the cost in total energy of the whole hole in the same functional, plus one constant for each method, which puts crystalline ZnO's highest peak at 537.6 eV, the median of seven published spectra, which span 1.1 eV. Lines are Gaussians, 1 eV wide at half height, and there are no vibrations or excitations of a second electron. Everything is for 528 to 548 eV. The edge is where the cross-section first reaches 0.25 Mb, the mean energy is weighted by it, and a peak is a maximum that stands out by 3% of the highest. An initial-state shift is the depth of r²SCAN's 1s level with no hole, less the mean in the perfect cell. For that, the levels of the half of the atoms that lie furthest from the defect are aligned with the perfect cell's. The O is the hydroxyl's, or at a vacancy the one within 4 Å whose level the vacancy changes most, up or down. It's compared with the O at the same site of the perfect film. A film's spectrum would be the mean over all its O. The initial-state shifts aren't corrected for the charged defect's periodic images or background. In, Ga and Zn count as bonded to O within 2.65, 2.35 and 2.5 Å, and to H within 2.45, 2.2 and 2.25, and H to O within 1.3.", "film's_making": "The film is modelled by 8 cubic, periodic and stoichiometric cells of 174 atoms, with no surface and no hydrogen of their own. A learned potential cooled each from a melt, at 10 K/ps from 1,900 to 700 K, at no pressure. r²SCAN relaxed the cells to zero pressure, though a cube keeps a shear stress of about 1 GPa, and aged them: it put a vacancy (neutral, and +2) or a proton at each O, or a hydride beside each metal atom, relaxed, undid that and relaxed again, and kept any form that was over 0.04 eV lower with no O–O or metal–metal bond. A wider search can still find lower ones. A sputtered or ALD film isn't made so, and its structure may differ.", "known_errors": "At three sites in r²SCAN with a whole hole, a 3×3×3 mesh in place of the four k-points changed the cross-section by 1% on average, and moved the edge and peaks by at most 0.1 eV, though a faint peak can come or go. No larger cell was tried, and no second code has repeated a spectrum.", "lab_check": "Six measured peaks of crystalline β-Ga₂O₃, In₂O₃ and Mg(OH)₂ were compared with our nearest ones. On the scale that we had fixed beforehand, from the highest peaks of ZnO and MgO, r²SCAN's with a whole hole were 1.0 eV off on average, or 30% of the peaks' spacing, which misses our bar of 15%. That matched different peaks of MgO, so after seeing the spectra we set the scale here on ZnO alone. On it the miss is 0.5 eV (15%) with a whole hole in either functional, which is no fresh test. Half a hole does as well on the oxides, but gives no separate first peak in the hydroxide. The heights weren't checked, and we found no measured spectrum of a film like these or of a defect.", "series": "O K edges: oxygen vacancies in amorphous In–Ga–Zn oxide (In:Ga:Zn = 3:2:1)", "cell": {"name": "cell 6, site 118", "atoms_with_no_defect": "In36 Ga24 Zn12 O102", "side_Å": 13.09, "film's_density_g/cm³": 6.15}, "charge": "+2", "metals_about_the_vacant_site_in_the_perfect_film": "GaZn3", "atoms_within_4_Å_of_the_defect_or_described_below,_by_their_numbers_in_this_cell,_xyz_in_Å": "the vacant site: 0.00 0.00 0.00; Zn 69: -1.71 0.20 -1.60; O 92: 0.60 -2.04 1.09; Zn 60: 0.93 1.53 1.70; O 113: 2.31 0.78 0.62; Zn 62: -0.52 -1.14 2.31; Ga 54: 2.53 -0.20 -0.91; O 79: -0.75 -1.59 -2.06; O 120: -0.43 2.58 0.94; In 32: 0.22 -2.99 -0.70; O 133: 0.57 0.21 3.04; O 99: 2.21 -1.99 -1.15; O 142: -2.67 1.63 -0.65; O 158: 2.00 0.26 -2.62; O 87: -0.80 1.09 -3.06; Ga 40: -2.24 2.42 0.91; O 159: -3.26 -1.01 -1.12; O 156: -2.28 -1.79 2.34; In 13: 0.10 -0.70 -3.82", "O": "atom 79", "is": "the most changed O within 4 Å", "neighbours_(and_how_many_O_each_metal_has)": "Zn at 2.08 Å (4 O), In at 2.15 Å (6 O), In at 2.18 Å (6 O), In at 2.23 Å (6 O)", "from_the_defect_Å": 2.7, "in_the_perfect_film": "In at 2.11 Å (6 O), In at 2.16 Å (6 O), In at 2.21 Å (6 O), Zn at 2.22 Å (5 O)", "moved_from_there_Å": 0.19, "initial-state_shift_in_r²SCAN_eV": 0.13, "of_which_the_change_from_the_perfect_film_eV": 0.35, "absorption_in_the_perfect_film": {"cross-section_in_Mb_at_every_0.5_eV_from_528_eV": {"r²SCAN, whole hole": "0.00 0.00 0.00 0.00 0.01 0.04 0.12 0.27 0.56 0.92 1.07 0.89 0.62 0.58 0.66 0.71 0.70 0.69 0.65 0.63 0.66 0.64 0.57 0.57 0.64 0.68 0.61 0.48 0.38 0.37 0.40 0.38 0.35 0.34 0.31 0.30 0.31 0.31 0.33 0.34 0.36", "r²SCAN, half a hole": "0.00 0.00 0.00 0.01 0.03 0.08 0.16 0.31 0.56 0.90 1.15 0.96 0.73 0.70 0.73 0.77 0.82 0.82 0.78 0.81 0.83 0.74 0.67 0.71 0.81 0.83 0.74 0.59 0.52 0.51 0.49 0.46 0.43 0.38 0.35 0.35 0.35 0.36 0.38 0.40 0.40", "LAK, whole hole": "0.00 0.00 0.00 0.00 0.01 0.04 0.13 0.29 0.58 0.90 1.01 0.84 0.62 0.61 0.65 0.68 0.69 0.67 0.62 0.61 0.64 0.60 0.53 0.53 0.60 0.64 0.59 0.47 0.39 0.39 0.39 0.37 0.35 0.34 0.30 0.30 0.30 0.30 0.32 0.34 0.35"}, "peaks_in_eV_(and_Mb)": {"r²SCAN, whole hole": "532.9 (1.07), 535.6 (0.71), 538.1 (0.67), 540.4 (0.68)", "r²SCAN, half a hole": "533.0 (1.15), 536.2 (0.83), 537.8 (0.84), 540.4 (0.84)", "LAK, whole hole": "532.9 (1.02), 536.1 (0.69), 538.1 (0.64), 540.5 (0.64)"}, "edge_eV": {"r²SCAN, whole hole": 531.44, "r²SCAN, half a hole": 531.33, "LAK, whole hole": 531.39}, "mean_energy_eV": {"r²SCAN, whole hole": 538.28, "r²SCAN, half a hole": 538.41, "LAK, whole hole": 538.26}}, "absorption_with_the_defect": {"cross-section_in_Mb_at_every_0.5_eV_from_528_eV": {"r²SCAN, whole hole": "0.00 0.00 0.00 0.00 0.00 0.01 0.06 0.20 0.53 0.98 1.23 1.08 0.74 0.60 0.63 0.61 0.55 0.54 0.63 0.67 0.66 0.65 0.63 0.63 0.65 0.66 0.62 0.55 0.47 0.39 0.38 0.37 0.32 0.30 0.30 0.29 0.28 0.27 0.26 0.28 0.31", "r²SCAN, half a hole": "0.00 0.00 0.00 0.00 0.01 0.05 0.12 0.28 0.55 0.92 1.25 1.16 0.87 0.78 0.75 0.68 0.63 0.67 0.76 0.77 0.78 0.77 0.76 0.79 0.83 0.81 0.76 0.69 0.58 0.52 0.51 0.45 0.39 0.37 0.36 0.34 0.32 0.30 0.30 0.33 0.35", "LAK, whole hole": "0.00 0.00 0.00 0.00 0.00 0.01 0.07 0.27 0.63 1.00 1.12 0.97 0.70 0.62 0.63 0.57 0.52 0.53 0.62 0.65 0.64 0.62 0.59 0.59 0.62 0.64 0.59 0.52 0.45 0.40 0.39 0.36 0.31 0.30 0.30 0.28 0.27 0.26 0.26 0.28 0.30"}, "peaks_in_eV_(and_Mb)": {"r²SCAN, whole hole": "533.0 (1.23), 535.1 (0.64), 537.4 (0.67)", "r²SCAN, half a hole": "533.1 (1.28), 540.1 (0.83)", "LAK, whole hole": "532.9 (1.12), 537.4 (0.65), 540.4 (0.64)"}, "edge_eV": {"r²SCAN, whole hole": 531.6, "r²SCAN, half a hole": 531.43, "LAK, whole hole": 531.47}, "mean_energy_eV": {"r²SCAN, whole hole": 538.15, "r²SCAN, half a hole": 538.3, "LAK, whole hole": 538.11}}, "change_from_the_perfect_film_eV": {"edge": {"r²SCAN, whole hole": 0.16, "r²SCAN, half a hole": 0.1, "LAK, whole hole": 0.08}, "mean energy": {"r²SCAN, whole hole": -0.13, "r²SCAN, half a hole": -0.11, "LAK, whole hole": -0.15}}, "run_times": ["r²SCAN ground state, with core levels and field gradients, in VASP, 2 runs (173 to 174 atoms): 574 to 1,270 s each on 16 vCPUs (AMD EPYC, Intel Xeon).", "r²SCAN single point with a core hole, and its absorption at that density, in VASP, 2 runs (173 to 174 atoms): 2,847 to 3,411 s each on 16 vCPUs (AMD EPYC, Intel Xeon).", "r²SCAN single point with half a core hole, and its absorption at that density, in VASP, 2 runs (173 to 174 atoms): 1,479 to 3,438 s each on 16 vCPUs (AMD EPYC).", "LAK single point with a core hole, and its absorption at that density, in VASP, 2 runs (173 to 174 atoms): 2,355 to 2,385 s each on 16 vCPUs (AMD EPYC, Intel Xeon).", "LAK ground state, with core levels and field gradients, in VASP, 2 runs (173 to 174 atoms): 752 to 831 s each on 16 vCPUs (AMD EPYC, Intel Xeon)."]}